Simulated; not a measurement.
{"formula": "Na4Tl3CoO8", "space_group": "R-3m", "property": "relaxed structure and formation energy", "method": {"name": "r²SCAN", "program": "our DFT code", "known_error": "On oxides and halides in our tests, it missed measured formation enthalpies by 0.07 eV per atom and volumes by 1% on average. Its competing phases and elements may have used any of our builds. Put on one zero, their energies agreed within 0.13 meV per atom in nine of ten, but about one magnetic run in fifty ended in another state."}, "notes": ["A learned potential took the relaxation's first steps, and DFT finished it. No distortion of lower symmetry was looked for, except any that an order of spins or orbitals brings, so the crystal may be unstable against one.", "The values with spin–orbit coupling rest on a further run, with no atom moved. All the others leave it out. In our tests on six compounds, our DFT code and VASP differed by 0.01 eV per atom on average in the coupling's effect on the formation energy.", "The hull is built from a list of measured and predicted phases of these elements, in the same method. Most of those were relaxed by a learned potential and then loosely by DFT, which in a few left the potential's cell as it was.", "In our tests the cohesive energies of 22 transition metals missed by 0.4 eV per atom on average, and a compound carries its elements' errors in proportion.", "Without spin–orbit coupling, which lowers free atoms of Tl, Pb, Bi and Po, the cohesive energy is too high.", "A label such as Na1 counts that element's sites, in the structure's order.", "Our list of phases has no other structure of this formula, so none was compared."], "caution": "Some of these results are doubtful; see the notes after them.", "values": {"formation_energy_eV_per_atom": -1.23, "energy_above_hull_meV_per_atom": 75, "cohesive_energy_eV_per_atom": 3.61, "band_gap_eV": 1.09, "density_g_per_cm3": 7.44, "volume_Å3_per_atom": 12.45, "magnetic_order": "none", "list_of_orders": [{"order": "spins opposed in 2/3 of the Co–Co pairs at 6.52 Å and 2/3 at 6.59 Å (3.0 μB on Co)", "energy_meV_per_magnetic_atom": -20}, {"order": "spins opposed in 2/3 of the Co–Co pairs at 6.52 Å and 1/3 at 6.59 Å (3.0 μB on Co)", "energy_meV_per_magnetic_atom": -19.3}, {"order": "spins opposed in none of the Co–Co pairs at 6.52 Å and all at 6.59 Å (3.0 μB on Co)", "energy_meV_per_magnetic_atom": -4.7}, {"order": "parallel spins (3.0 μB on Co)", "energy_meV_per_magnetic_atom": 0}], "formation_energy_with_spin_orbit_eV_per_atom": -1.214, "band_gap_with_spin_orbit_eV": 1.06, "dimensions_of_bonding": 3, "is_polar": false, "nearest_neighbours_Å": {"Co–O": 2.0, "Tl–O": 2.27, "Na–O": 2.37}, "neighbours": {"Na1": "6 O at 2.64 Å [NaO₆ octahedron]", "Na2": "6 O (2 at 2.37 and 4 at 2.38 Å) [NaO₆ octahedron, angles 74 to 106°]", "Tl": "6 O (2 at 2.27 and 4 at 2.30 Å) [TlO₆ octahedron, angles 74 to 106°]", "Co": "6 O at 2.00 Å [CoO₆ octahedron]", "O1": "3 Tl at 2.27 Å and 3 Na at 2.37 Å", "O2": "1 Co at 2.00 Å, 2 Tl at 2.30 Å and 3 Na (2 at 2.38 and 1 at 2.64 Å)"}, "shortest_distances_of_other_pairs_Å": {"Na–Na": 3.26, "Tl–Tl": 3.26, "Tl–Co": 3.26, "Na–Tl": 3.29, "Na–Co": 3.29}, "lowest_mixture_of_other_formulas": [{"formula": "NaTlO2", "space_group": "R-3m", "share_of_atoms": 0.75, "formation_energy_eV_per_atom": -1.212, "structure_is_from": "the Materials Project"}, {"formula": "NaCoO2", "space_group": "R-3m", "share_of_atoms": 0.25, "formation_energy_eV_per_atom": -1.585, "structure_is_from": "the Materials Project"}], "energy_above_that_mixture_meV_per_atom": 75}, "structure": {"cell": {"a": 6.524, "c": 16.211}, "sites": [["Na", "3a", 0, 0, 0], ["Na", "9e", 0.5, 0, 0], ["Tl", "9d", 0.5, 0, 0.5], ["Co", "3b", 0, 0, 0.5], ["O", "6c", 0, 0, 0.245], ["O", "18h", 0.1464, 0.8536, 0.5689]], "relaxed_in": "r²SCAN", "before_relaxation": {"source": "a calculated one from the Alexandria database", "space_group": "C2/m", "cell": {"a": 11.451, "b": 6.752, "c": 6.766, "beta": 125.15}, "sites": [["Na", "2a", 0, 0, 0], ["Na", "2b", 0, 0.5, 0], ["Na", "4e", 0.25, 0.25, 0], ["Tl", "2c", 0, 0, 0.5], ["Tl", "4f", 0.25, 0.25, 0.5], ["Co", "2d", 0, 0.5, 0.5], ["O", "4i", 0.2458, 0, 0.7294], ["O", "4i", 0.2962, 0, 0.2969], ["O", "8j", 0.0094, 0.2561, 0.2796]]}}, "notes_on_the_results": {"notes": ["The crystal's relaxation began in space group C2/m with 16 atoms in the primitive cell, and ended within 0.03 Å of the higher symmetry of space group R-3m.", "Through its 6 O, Na1 shares edges with 6 Na and 6 Tl, and corners with 6 Co. Through its 6 O, Na2 shares edges with 6 Na, 4 Tl and 2 Co, and corners with 6 Tl. Through its 6 O, Tl shares edges with 6 Na, 4 Tl and 2 Co, and corners with 6 Na. Through its 6 O, Co shares edges with 6 Na and 6 Tl, and corners with 6 Na.", "The formation energy is relative to bcc Na, hcp Tl, ferromagnetic fcc Co (lower in r²SCAN than its usual form) and O₂ molecules.", "This is the lowest state found from 11 collinear starts. The list's distances and energies, per Co, are from rougher runs with fewer k-points, on one structure close to the final one. With the two compared states relaxed and with the full k-points, this state lies 192 meV per Co below parallel spins. Of the final runs with clear moments, the lowest is antiferromagnetic, with moments of up to 2.9 μB, and lies 186 meV per Co above the ground state.", "Whether the band gap is direct is left open, since the calculated cell is nearly 4 copies of a smaller one, whose bands it folds together.", "At its size, the gap in r²SCAN is typically 20 to 40% too narrow, by our tests, and can be under half the real one."]}, "run_times": {"relaxation_and_ground_state": ["The learned potential PET-OMat, first guess at the structure, which DFT may not use (16 atoms): 11 s on 4 vCPUs (AMD EPYC).", "Our DFT code, r²SCAN single point, 8 runs (16 atoms): from 11 s (3×3×3 k-mesh) to 38 s (48 k-points, spin-polarised) on 4 vCPUs (Intel Xeon), summing to 3.3 min.", "Our DFT code, r²SCAN single point, 13 runs (spin-polarised): from 11 s (32 atoms, 32 k-points, light settings) to 38 s (16 atoms, 6×6×6 k-mesh) on 16 vCPUs (Intel Xeon), summing to 4.9 min.", "Our DFT code, r²SCAN relaxation, 5 runs: from 15 s (16 atoms, 105 k-points, 7 steps) to 61 s (32 atoms, 64 k-points, spin-polarised, 7 steps) on 16 vCPUs (Intel Xeon), summing to 2.2 min.", "Our DFT code, r²SCAN single point with band energies, 2 runs (16 atoms, 4×4×4 k-mesh): 11 s (bands at 3 k-points) and 17 s (bands at 50 k-points) on 4 vCPUs (Intel Xeon).", "Our DFT code, r²SCAN+SOC single point with band energies (16 atoms, 3×3×3 k-mesh, bands at 8 k-points): 10 s on 16 vCPUs (Intel Xeon).", "Together these used 2.2 vCPU-hours."]}}